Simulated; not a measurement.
{"formula": "Nb2Ru", "space_group": "P-3m1", "property": "electric field gradients and quadrupole couplings", "method": {"name": "r²SCAN", "program": "dft", "known_error": "In our tests on 74 crystals, 83 quadrupole couplings of various elements lay typically 10% from the measured ones, and within 25% four times in five, though small ones can be far off."}, "caution": "Some of these results are doubtful; see the notes after them.", "structure": {"cell": {"a": 4.529, "c": 5.524}, "sites": [["Nb", "1a", 0, 0, 0], ["Nb", "1b", 0, 0, 0.5], ["Nb", "2d", "1/3", "2/3", 0.1674], ["Ru", "2d", "1/3", "2/3", 0.6627]], "relaxed_in": "r²SCAN", "starting_structure": "a calculated one from the Open Quantum Materials Database"}, "values": {"sites": null}, "ground_state": {"method": "r²SCAN", "program": "dft", "energy_above_hull_meV_per_atom": 0, "magnetic_order": "none"}, "notes_on_the_results": {"notes": ["The gradients are for atoms at rest. Vzz is the tensor's principal value of largest size, in 10²¹ V/m², and η its asymmetry. C_Q is the size of eQVzz/h, for ⁹³Nb, which has spin 9/2 and Q = −320 mb (Stone, IAEA, INDC(NDS)-0833, 2021). A site's number counts its element's sites in the structure's order. None is given as a value, since a gradient at Nb didn't settle.", "The gradient at Nb1 didn't settle, since its Vzz of about +0.13 changes by 0.06 on a coarser mesh of k-points.", "At Nb2, Vzz = +4.20 along c (towards a neighbouring Nb) and η = 0, so ⁹³Nb has C_Q = 32.5 MHz and its highest NQR line at 5.42 MHz.", "At Nb3, Vzz = −1.25 along c (towards a neighbouring Ru) and η = 0, so ⁹³Nb has C_Q = 9.69 MHz and its highest NQR line at 1.62 MHz.", "By Löwdin's projections, Nb2's d orbitals hold 4.15 electrons, and dxy + dx²−y² − (dxz + dyz)/2 − dz² is −0.16, with z along the axis of Vzz; Nb3's d orbitals hold 4.17 electrons, and dxy + dx²−y² − (dxz + dyz)/2 − dz² is +0.06, with z along the axis of Vzz. These counts move charge from anions to cations, so they compare only between sites with like neighbours, and to about 0.03 electron. A positive imbalance makes Vzz more positive, but uneven p orbitals, which aren't counted, often outweigh it.", "Vzz at other sites: Ru +0.77.", "At another element's site that isn't called unsure, a coarser mesh of k-points may change the gradient by up to a quarter, or by 0.04 × 10²¹ V/m² where it is small."]}, "run_times": {"this_property": ["r²SCAN single point with electric field gradients (6 atoms, 3,888 k-points): 9 s on 16 vCPUs (AMD EPYC).", "r²SCAN single point with electric field gradients (6 atoms, 2,304 k-points): 11 s on 4 vCPUs (AMD EPYC).", "r²SCAN single point (6 atoms, 972 k-points): 12 s on 4 vCPUs (AMD EPYC).", "Together these used 3.9 vCPU-minutes."]}}